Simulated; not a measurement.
{"formula": "La2IrPt3Si4", "space_group": "P-4m2", "property": "orbital make-up of the electronic states", "method": {"name": "r²SCAN, with Löwdin's projections of the states", "program": "our DFT code", "known_error": "In our tests on 61 crystals, our DFT code and VASP agreed within 0.05 eV on a centre and 1 point on a share nine times in ten, but another choice of orbitals often changes a share by 10 to 60% of itself, and typically moves a centre by 0.1 eV, or by 0.3 for an early metal's d and 0.7 for a metal's p."}, "notes": ["Our DFT code projects the states on free atoms' orbitals, made orthogonal by Löwdin's method, and our own script averages over energy, so counts and shares are approximate.", "A shell's centre is the mean energy of the middle 80% of its filled states, over all its element's atoms, and its marks are the means around their 10% and 90% points. Its count includes its share of the bonds, so a formally empty shell has one too.", "Energies are from the Fermi level, and states are counted down to −12 eV, or −17 for La 5d and Si 3p. A shell may have gaps between its marks, so its centre is a mean and needn't be a level. Weight in a distant band can pull a mark far out, and the centre too.", "Densities of states are of both spins, and are converged to about 5%, except beside narrow peaks and in dips. Those at the Fermi level are averaged over about 0.1 eV, so beside a steep edge they take in its tail.", "The rest of the states lies in shells that aren't named, such as most elements' outer s, or in no orbital, as between the atoms. Most metals' empty p shells aren't projected on, so their neighbours' counts and shares take in part of that weight.", "The d shell of La is wide enough to take in part of the neighbours' states, so its weight in the filled states and at the Fermi level can be too high.", "The f shell of La is empty in the free atom, so its count is mixed in from other states, and its weight in the filled states and at the Fermi level depends much on the projection.", "These states are calculated without spin–orbit coupling, which would split Ir 5d and Pt 5d."], "values": {"filled_shells": {"La 5d": {"electrons_per_atom": 2.3, "centre_eV": -3.06, "lower_mark_eV": -8.4, "upper_mark_eV": -0.4}, "La 4f": {"electrons_per_atom": 0.2, "centre_eV": -2.41, "lower_mark_eV": -6.1, "upper_mark_eV": -0.3}, "Ir 5d": {"electrons_per_atom": 8.0, "centre_eV": -3.41, "lower_mark_eV": -5.9, "upper_mark_eV": -1.5}, "Pt 5d": {"electrons_per_atom": 8.9, "centre_eV": -4.52, "lower_mark_eV": -6.5, "upper_mark_eV": -2.4}, "Si 3p": {"electrons_per_atom": 2.8, "centre_eV": -4.11, "lower_mark_eV": -7.6, "upper_mark_eV": -0.8}}, "states_at_the_fermi_level_per_eV_per_atom": 0.55, "mean_states_per_eV_per_atom_in_ranges_from_the_fermi_level": {"−1.5 to 0 eV": 0.46, "−0.3 to 0 eV": 0.43, "0 to 0.3 eV": 0.55, "0 to 1.5 eV": 0.37}, "shares_at_the_fermi_level_percent": {"La 5d": 27, "Si 3p": 25, "Pt 5d": 17, "Ir 5d": 17, "La 4f": 3, "the rest": 10}, "states_at_the_fermi_level_per_eV_per_atom_of_its_element": {"La 5d": 0.73, "La 4f": 0.093, "Ir 5d": 0.93, "Pt 5d": 0.32, "Si 3p": 0.34}}, "structure": {"cell": {"a": 4.231, "c": 10.061}, "sites": [["La", "2g", 0, 0.5, 0.2564], ["Ir", "1a", 0, 0, 0], ["Pt", "1b", 0.5, 0.5, 0], ["Pt", "2g", 0, 0.5, 0.6219], ["Si", "1c", 0.5, 0.5, 0.5], ["Si", "1d", 0, 0, 0.5], ["Si", "2g", 0, 0.5, 0.8702]], "relaxed_in": "r²SCAN", "starting_structure": "a calculated one from the Alexandria database"}, "ground_state": {"method": "r²SCAN", "program": "our DFT code", "energy_above_hull_meV_per_atom": 21, "magnetic_order": "none"}, "notes_on_the_results": {"notes": ["Within 1.5 eV of the Fermi level the density of states, per eV and atom and averaged over about 0.1 eV, is highest (0.58) at −0.85 eV. Within 1.5 eV of the Fermi level it is lowest (0.25) at the upper end of that range."]}, "run_times": {"this_property": ["Our DFT code, r²SCAN single point with density of states (10 atoms, 324 k-points, 1,792-point k-mesh for the density of states): 30 s on 16 vCPUs (AMD EPYC)."]}}